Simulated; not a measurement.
{"formula": "Ta3Nb6W", "space_group": "P2_1/m", "property": "Bader charges", "method": {"name": "r²SCAN, with Bader's analysis of the density", "program": "our DFT code", "known_error": "In our tests on over 100 crystals, our DFT code's and VASP's mean charges of an element differed by 0.01 e in the median, and by about 0.3 e at most, in perchlorates, where our DFT code's match a calculation with all the electrons."}, "notes": ["Sites are numbered by element in the order of the structure's list, and are given only where an element's atoms differ by 0.05 e or more.", "A Bader charge is not an oxidation state: in a salt it's usually smaller, and in an alloy it also counts how the atoms share the space.", "Our own script averages the atoms' charges, and gives any maximum of the density on a bond between two like atoms of a non-metal or metalloid to those atoms.", "Electrons between the atoms, as in an electride, count as an atom's unless the density has a maximum there.", "The values leave out spin–orbit coupling."], "structure": {"cell": {"a": 8.058, "b": 4.642, "c": 9.867, "beta": 105.5}, "sites": [["Ta", "2e", 0.0495, 0.25, 0.4001], ["Ta", "2e", 0.2474, 0.25, 0.0039], ["Ta", "2e", 0.8532, 0.25, 0.8004], ["Nb", "2e", 0.1562, 0.25, 0.6979], ["Nb", "2e", 0.3554, 0.25, 0.3065], ["Nb", "2e", 0.5475, 0.25, 0.8942], ["Nb", "2e", 0.6494, 0.25, 0.1966], ["Nb", "2e", 0.7429, 0.25, 0.4988], ["Nb", "2e", 0.9479, 0.25, 0.1014], ["W", "2e", 0.4506, 0.25, 0.5993]], "relaxed_in": "r²SCAN", "starting_structure": "a calculated one from the Alexandria database"}, "values": {"mean_charges_e": {"Ta": -0.1, "Nb": 0.2, "W": -0.89}, "charges_of_unlike_sites_e": {"Ta1": -0.1, "Ta2": -0.15, "Ta3": -0.04, "Nb1": 0.17, "Nb2": 0.35, "Nb3": 0.14, "Nb4": 0.13, "Nb5": 0.35, "Nb6": 0.05}, "mean_basin_volumes_Å3": {"Ta": 18.8, "Nb": 16.8, "W": 20.6}}, "ground_state": {"method": "r²SCAN", "program": "our DFT code", "energy_above_hull_meV_per_atom": 20, "magnetic_order": "none"}, "run_times": {"this_property": ["Our DFT code, r²SCAN single point with Bader charges (20 atoms, 240 k-points): 36 s on 16 vCPUs (AMD EPYC)."]}}